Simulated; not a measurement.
{"formula": "RbLiTeO3·2H2O", "space_group": "P1", "property": "lattice thermal conductivity", "of": {"temperature_K": 600}, "method": {"name": "the phonons' Boltzmann equation with three-phonon, four-phonon and isotope scattering, and wave-like tunnelling between branches, on forces from r²SCAN", "program": "The DFT code, phono3py 4.13 and FourPhonon 1.3, with our own scripts for the force constants", "known_error": "In our tests near 300 K, some in PBEsol, crystals that were too anharmonic for this method or had imaginary modes came out at 0.3 to 4 times the measured value."}, "notes": ["The crystal is taken as perfectly ordered, and any mixing of its elements on one kind of site, as in a solid solution, would usually lower the conductivity, and greatly if their masses differ widely.", "Wavevectors q are in the reciprocal axes of the conventional cell.", "The values leave out spin–orbit coupling.", "The remaining notes are on the crystal's structure and ground state.", "The gap in r²SCAN is typically 20 to 30% too narrow, by our tests."], "caution": "Some of these results are doubtful; see the notes after them.", "structure": {"cell": {"a": 4.532, "b": 6.042, "c": 6.436, "alpha": 70.32, "beta": 75.23, "gamma": 89.33}, "sites": [["Rb", "1a", 0, 0, 0], ["Li", "1a", 0.312, 0.1959, 0.4127], ["H", "1a", 0.3722, 0.4407, 0.0209], ["H", "1a", 0.7244, 0.4408, 0.0173], ["H", "1a", 0.727, 0.237, 0.5967], ["H", "1a", 0.7519, -0.0027, 0.5705], ["Te", "1a", 0.2676, 0.6337, 0.5818], ["O", "1a", 0.053, 0.4012, 0.5375], ["O", "1a", 0.08, 0.9049, 0.4554], ["O", "1a", 0.0931, 0.5691, 0.8944], ["O", "1a", 0.5242, 0.3474, 0.0928], ["O", "1a", 0.5922, 0.0979, 0.6191]], "relaxed_in": "r²SCAN", "starting_structure": "a calculated one from the Alexandria database"}, "values": {"conductivity_W_per_m_K": null}, "ground_state": {"method": "r²SCAN", "program": "dft", "energy_above_hull_meV_per_atom": 6, "magnetic_order": "none"}, "notes_on_the_results": {"notes": ["The conductivity isn't settled, since in displacements as large as thermal motion's at 600 K the cubic forces are 32.3% of the harmonic ones, and we trust force constants of the lattice at rest only up to 30%. The fitted force constants give no imaginary phonon.", "Its phonons' widths are on average 38.1% of their frequencies, counting none as over 100%, where we trust this perturbation theory only up to 8%. Without four-phonon scattering, whose calculated rates are unsure once they are so high, the mean width would be 11.2%. The solution itself came to 1.87 W/(m K), as a mean over directions. That and the figures below may be far off, and count as no values. In our tests, crystals that were too anharmonic mostly came out at 0.4 to 0.9 times their measured conductivities, but CuI at 4 times. The force constants were fitted to the forces in 296 randomly displaced supercells, with Born charges found by perturbation theory with r²SCAN.", "By direction, the solution came to 2.48 W/(m K) along a, 1.93 along b and 1.14 along c, and its principal values are 1.09, 2.04 and 2.49. The lowest lies 11° from c.", "The heat capacity is 2.39 MJ/(m³ K). In displacements as large as classical thermal motion's, the cubic forces are 32% of the harmonic ones. The strongest bonds set that figure, which says little of a loosely held atom. Over all the modes, most of which carry little heat, the phonons' widths are on average 38.1% of their frequencies, and would be 11.2% without four-phonon scattering. Four-phonon collisions make 50% of the scattering of those that carry the heat.", "Half of the heat is carried by phonons below 33 cm⁻¹, and nine tenths below 283, in a spectrum that reaches 3274 and whose widest gap runs from 1721 to 3089. Half is carried by free paths of over 1.6 nm, in modes that hold 0.77% of the heat capacity. Half is carried by phonons that are faster than 1.7 km/s, and half by those that live longer than 0.94 ps. These medians follow whichever modes still carry the heat, so more scattering can raise them. Those figures are of the mean over directions. In the worst one, half of the heat is carried by modes that hold 0.31% of the heat capacity, and the carriers' velocities have a median component that way of 1.2 km/s, and their lifetimes a median of 1.3 ps. In the best, those are 0.67%, 1.2 km/s and 0.81 ps.", "By frequency, in steps of 50 cm⁻¹ from zero, the shares of the heat are 64, 11, 4, 7, 4, 2, 3 and 2%, with 4% above 400. By branch, counted from the lowest at each wavevector, the first 6 carry 23, 25, 18, 3, 3 and 2%, and the other 30 together 26%.", "These are the 8 modes with the largest shares of the heat on this mesh of 693 wavevectors, each with its number of equivalent wavevectors, its frequency, speed and lifetime, and their joint share: branch 3 at q = (1/11, 0, 0), ×2, 24 cm⁻¹, 3.2 km/s, 3.6 ps, 3.3%; branch 1 at q = (1/11, 0, 0), ×2, 6 cm⁻¹, 1.9 km/s, 7.9 ps, 2.5%; branch 2 at q = (0, 1/9, 1/7), ×2, 18 cm⁻¹, 2.7 km/s, 3.1 ps, 2.1%; branch 3 at q = (0, 1/9, 0), ×2, 28 cm⁻¹, 4.0 km/s, 1.6 ps, 2.1%; branch 2 at q = (0, 0, 1/7), ×2, 16 cm⁻¹, 1.8 km/s, 7.1 ps, 2.1%; branch 2 at q = (1/11, 0, 1/7), ×2, 19 cm⁻¹, 1.9 km/s, 6.1 ps, 2.0%; branch 3 at q = (0, 1/9, 1/7), ×2, 29 cm⁻¹, 3.8 km/s, 1.4 ps, 1.9%; branch 3 at q = (0, 0, 1/7), ×2, 27 cm⁻¹, 3.1 km/s, 2.0 ps, 1.8%. The modes nearest Γ also stand for the longer waves that the mesh misses, so their shares, and those of the lowest frequencies, depend on the mesh. The four-phonon rates are sampled at random, so the lifetime and share of a mode that is scattered mostly that way can be far off.", "It would be 10% higher without four-phonon scattering, the same with one isotope of each element, and the same by relaxation times, which treat every collision as resisting the flow. Tunnelling between modes gives 92% of it, or 1.7 W/(m K), which is left out of the shares of the heat above. In grains of 100 nm, whose walls scatter every phonon, it is 1.87 W/(m K), or 100% as much. That includes 1.7 W/(m K) of tunnelling, which was calculated again with the walls' scattering added to the modes' widths. Of the heat in those grains, tunnelling aside, half is carried below 34 cm⁻¹ and nine tenths below 289, and the lowest three branches carry 64%. With tunnelling, the conductivity within such a grain is 2.47 W/(m K) along a, 1.92 along b and 1.13 along c. Tunnelling isn't calculated again for the mean values without four-phonon scattering and with one isotope of each element, but is held at 1.7 W/(m K).", "By the fitted force constants, the lowest optical mode at Γ is 50 cm⁻¹, moving the atoms mostly along a, with 61% of its kinetic energy on Rb, 22% on O and 16% on Te; and the lowest mode of the waves that double the cell, at q = (0, 0, 1/2), is 22 cm⁻¹, moving the atoms mostly along b, with 48% of its kinetic energy on Te, 25% on O and 23% on Rb. Under 40 cm⁻¹ the fit can be off by tens of cm⁻¹, and can hide a weak instability. A mode can be low because its atoms are heavy, so these shares needn't show which atom is held most loosely.", "At 600 K its phonons are strongly damped. Heat then also shifts their frequencies, which is left out, and can change the value by a third or more. The widths and the four-phonon share may be too high, and the conductivity too low, since the crystal has stiff bonds, with phonons up to 3274 cm⁻¹, and where such bonds swing, as in a molecular ion, this method can overstate four-phonon scattering. Hydrogen's zero-point motion is large, and its effect on the force constants is left out. In our test, r²SCAN gave LiH 1.5 times its measured conductivity, and NaH 3 times a pressed pellet's.", "In its harmonic spectrum, by frozen waves, a mode at Γ or on the zone's boundary is too soft, beside the calculation's noise, to be sure of its frequency or that it's real."]}, "run_times": {"this_property": ["Drawing of randomly displaced supercells: 4 s on 4 vCPUs (AMD EPYC).", "r²SCAN single point, 248 runs: from 6 s (36 atoms, 4 k-points) to 24 s (48 atoms, 2×2×2 k-mesh) on 4 vCPUs (Intel Xeon), summing to 56 min.", "r²SCAN single point, 52 runs: from 5 s (60 atoms, 6 k-points) to 19 s (60 atoms, 9 k-points) on 16 vCPUs, summing to 8.5 min.", "r²SCAN DFPT permittivity and Born charges with their ground state (12 atoms, 60 k-points, further k-points of its own for the field's response): 13 s on 16 vCPUs (Intel Xeon).", "phono3py and FourPhonon, phonon Boltzmann transport with three-phonon scattering and randomly sampled four-phonon processes, after a fit of force constants to given forces (12 atoms, 693 three-phonon q-points): 17 min on 16 vCPUs (AMD EPYC).", "Together these used 11 vCPU-hours."]}}